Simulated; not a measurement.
{"formula": "K2LiAsS4", "space_group": "Fddd", "property": "refractive index and optical absorption", "method": {"name": "r²SCAN+rVV10 by independent particles, moved to HSE06's gap, without excitons, local fields, phonons or spin–orbit coupling", "program": "dft", "known_error": "In our tests on 54 crystals with direct gaps over 1.2 eV, it missed the refractive index measured below the gap by 3% on average, while Abbe numbers were about a quarter too high, and absorption near the edge was often only half the measured."}, "notes": ["The onsets share the error of HSE06's gap. In our tests on 150 semiconductors to which it gave 1 to 4 eV, HSE06 missed the measured gap by 0.3 eV on average, and was up to about 1 eV too narrow in ionic ones.", "Coordinates of k are in the reciprocal axes of the conventional cell.", "The remaining notes are on the crystal's structure and ground state.", "The gap in r²SCAN+rVV10 is typically 20 to 30% too narrow, by our tests."], "structure": {"origin_choice": 2, "cell": {"a": 5.689, "b": 12.777, "c": 23.173}, "sites": [["K", "16g", 0.125, 0.125, 0.3059], ["Li", "8a", 0.125, 0.125, 0.125], ["As", "8b", 0.125, 0.125, 0.625], ["S", "32h", 0.0945, 0.2742, 0.8224]], "relaxed_in": "r²SCAN+rVV10", "starting_structure": "a calculated one from the Alexandria database"}, "values": {"refractive_index_at_long_wavelengths": 1.97, "electronic_permittivity": 3.88, "refractive_index_at_589_nm": 2.04, "refractive_index_at_589_nm_by_polarisation": {"along a": 2.03, "along b": 2.07, "along c": 2.02}, "birefringence_at_long_wavelengths": 0.04, "birefringence_at_589_nm": 0.05, "abbe_number": 18, "onset_of_direct_absorption_at_1_per_μm_eV": 3.33, "onset_above_band_gap_eV": 0.3, "onset_of_direct_absorption_at_10_per_μm_eV": 3.91, "direct_absorption_at_589_nm_per_μm": 0, "efficiency_of_an_ideal_solar_cell_0.5_μm_thick_by_direct_absorption_percent": 2.1}, "ground_state": {"method": "r²SCAN+rVV10", "program": "dft", "energy_above_hull_meV_per_atom": 68, "magnetic_order": "none"}, "notes_on_the_results": {"notes": ["Every transition is moved up by 0.82 eV, which makes the least direct gap 3.06 eV, as in HSE06. The band gap in HSE06 is 3.03 eV, and without phonons nothing is absorbed between the two.", "The transition across r²SCAN+rVV10's least direct gap, at a point near k = (0.48, 0.01, 0), is weak: its Kane energy 2|p|²/m is 0.02 eV, as a mean over polarisations (0.00 along a, 0.00 along b and 0.06 along c). The first transition at that point whose mean Kane energy is 1 eV or more lies 1.91 eV higher.", "Some polarisation reaches 1 per μm at 3.32 eV, and at 3.52 eV all of them do, a spread of 0.20 eV. By axis, it is first reached at 3.52 eV along a, 3.32 eV along b and 3.36 eV along c.", "Up to 10 eV, the mean ε₂, smoothed by 0.1 eV, has peaks of 1.4 at 4.1 eV, 7.9 at 7.6 eV and 5.9 at 9.4 eV.", "Sunlight (AM1.5G) offers 1.7 mA/cm² above the band gap of 3.03 eV, of which a film 500 nm thick on a mirror, with no reflection at its front, absorbs 0.9. With only the radiative loss of a perfect absorber with that gap, a film's efficiency would be 2.1%."]}, "run_times": {"this_property": ["HSE06 single point with band energies (16 atoms, 30 k-points, bands at 5 k-points): 26 s on 16 vCPUs (Intel Xeon).", "r²SCAN+rVV10 single point with independent-particle optics (16 atoms, 48 k-points, 24-point k-mesh for the optics, 136 bands, k·p interpolation between the k-points): 82 s on 4 vCPUs (Intel Xeon).", "r²SCAN+rVV10 single point with independent-particle optics (16 atoms, 48 k-points, 1 k-point for the optics, 29 empty bands): 50 s on 4 vCPUs (Intel Xeon).", "Together these used 16 vCPU-minutes."]}}